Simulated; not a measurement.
{"formula": "ZrTiRh", "space_group": "Imma", "property": "optical response and colour of a metal", "method": {"name": "r²SCAN", "program": "dft", "known_error": "In our tests on 21 metals, its reflectance near 633 nm missed the measured one by 4 percentage points in the median, but by 19 to 28 in copper, TiN and AuAl₂, and in an earlier test by 38 in VN."}, "notes": ["The spectrum is that of independent particles, without local fields or spin–orbit coupling. The free electrons' damping isn't calculated, but taken as 0.1 eV. The transitions between bands are smeared by 0.1 eV, and their lifetimes, which would smooth peaks and dips, are left out.", "A reflectance is a flat surface's at normal incidence, and the colour is that of its mirror reflection in daylight. They and ε are means over polarisations. The film is free-standing and has that mean ε, and the sunlight is AM1.5G. The sphere is far smaller than the wavelength, and a value for a range is a mean over photon energy. The dip is the lowest clear local minimum from 390 to 750 nm, and its place is only rough.", "The lowest plasmon is taken as the first energy at which ε₁ rises through zero with an ε₂ under 2, or under 5 if that zero is sharp. The strongest peak of energy loss can lie far higher. Over 8 eV ε₁ often grazes zero, so the plasmon can be many eV wide, and another zero could have counted. Its energy hasn't been tested against measurement."], "values": {"unscreened_plasma_energy_of_free_electrons_eV": 3.35, "least_unscreened_plasma_energy_over_polarisations_eV": 3.24, "polarisation_of_plasmon_and_onset": "none, as they are those of the mean ε", "lowest_plasmon_eV": 9.63, "interband_onset_eV": null, "reflectance_percent": {"450 nm": 53, "550 nm": 58, "633 nm": 58, "650 nm": 59}, "permittivity_at_633_nm": {"ε1": -0.09, "ε2": 26}, "dip_in_reflectance": {"wavelength_nm": 420, "reflectance_percent": 51}, "interband_ε2": {"0.5 eV": 44, "0.75 eV": 52, "1 eV": 45, "1.25 eV": 40, "1.5 eV": 35, "2 eV": 26, "3 eV": 18, "5 eV": 11}, "plasmonic_quality_−ε1/ε2_at_633_nm": 0.0, "colour_CIELAB": {"L*": 80, "a*": -1, "b*": 4, "C*": 4}, "sunlight_absorbed_by_an_opaque_piece_percent": 40, "daylight_through_a_10_nm_film_percent": 18, "width_of_hyperbolic_range_eV": 0.0, "absorption_of_a_small_sphere_in_water_um2_per_um3": {"400 to 700 nm": 12, "700 to 1350 nm": 3.7}, "mean_interband_ε2_from_800_to_2500_nm": 44}, "structure": {"cell": {"a": 5.438, "b": 5.485, "c": 7.019}, "sites": [["Zr", "4e", 0, 0.25, 0.6328], ["Ti", "4c", 0.25, 0.25, 0.25], ["Rh", "4a", 0, 0, 0]], "relaxed_in": "r²SCAN", "starting_structure": "a calculated one from the Alexandria database"}, "ground_state": {"method": "r²SCAN", "program": "dft", "energy_above_hull_meV_per_atom": 0, "magnetic_order": "none"}, "notes_on_the_results": {"notes": ["The free electrons' plasma energy is 3.35 eV (3.2 along a, 3.5 along b and 3.3 along c). The mean ε₁ first rises through zero at 0.44 eV, but with an ε₂ of 55 that is too damped to count as a plasmon. The lowest zero that is sharp, or has little loss, is the plasmon at 9.63 eV.", "Up to 8 eV, the mean ε₂ of the transitions between bands has a local peak of 52 at 0.8 eV. It is already over 1 at 0.3 eV, the lowest energy that is looked at, so no onset is given. A clear window, in which it stays under 1 just above the plasmon, is looked for only where the plasmon lies under 5 eV.", "At 633 nm, by axis, ε is 3.1 + 23i along a, 0.03 + 27i along b and −3.4 + 29i along c. Depending on the polarisation, it reflects 53% along a, 58% along b and 62% along c, a contrast of 8 points by the unrounded values.", "The absorption of a small sphere of it in water has no strong, clear peak between 0.5 and 5 eV, but rises to 48 μm² per μm³ by 5 eV. The sphere's plasmon needs ε₁ near −3.5 and a small ε₂.", "From 1.65 eV to 2.86 eV, ε₁ is negative for one polarisation and positive for another, and that is the widest of several such stretches. But to count as hyperbolic it has to be larger in size than ε₂ in both, and no such range is 0.05 eV wide. Within that stretch it comes nearest at 2.16 eV, where ε is 3.9 + 24i along a, −1.6 + 27i along b and −3.3 + 24i along c."]}, "run_times": {"this_property": ["r²SCAN single point with independent-particle optics (6 atoms, 576 k-points, 62 empty bands): 7.6 min on 4 vCPUs (AMD EPYC)."]}}